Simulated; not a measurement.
{"formula": "GaSe", "space_group": "R3m", "property": "vacancy", "of": {"defect": "Ga vacancy", "site": ["Ga", "3a", 0, 0, 0.1009], "charge": 0}, "method": {"name": "r²SCAN+rVV10 supercell, relaxed in a fixed cell", "program": "dft", "known_error": "In 25 pure metals the vacancy's energy was 0.3 eV from the measured one on average and up to 1.1 eV off, and five vacancies other than O's in compounds with a gap were 0.2 to 1.1 eV too low; no alloy or metallic compound was checked, and of magnetic compounds only two oxides, whose O vacancies were 0.3 and 0.9 eV too high."}, "notes": ["It is in a supercell of 64 atoms that repeats every 11.8 Å.", "In the compound the chemical potential of Ga is at most its element's, and wherever it is lower, the vacancy costs less by as much.", "This functional tends to spread holes that may really be localised, with a distortion and a deep level, and no starting structure was made to localise a single one.", "Only the neutral defect was calculated, though in a crystal with a gap a charged one may cost less.", "An element's sites are numbered in the order in which the structure lists them.", "The remaining notes are on the crystal's structure and ground state.", "The gap in r²SCAN+rVV10 is typically 20 to 30% too narrow, by our tests."], "structure": {"cell": {"a": 3.755, "c": 24.09}, "sites": [["Ga", "3a", 0, 0, 0], ["Ga", "3a", 0, 0, 0.1009], ["Se", "3a", 0, 0, 0.2853], ["Se", "3a", 0, 0, 0.4823]], "relaxed_in": "r²SCAN+rVV10", "starting_structure": "a calculated one from the Materials Project"}, "values": {"formation_energy_with_its_atom_put_in_its_element_eV": 2.58, "the_same_with_no_atom_moved_eV": 3.54, "element_as": "α-Ga (space group Cmce)", "change_of_net_moment_muB": null}, "ground_state": {"method": "r²SCAN+rVV10", "program": "dft", "energy_above_hull_meV_per_atom": 0, "magnetic_order": "none"}, "notes_on_the_results": {"notes": ["Of the sites that DFT relaxed, the cheapest is Ga2.", "Relaxing moves the nearest atoms: 1 Ga by 0.78 Å inwards; 3 Se by between 0.54 Å inwards and 0.08 Å outwards. The distances that shorten by 0.4 Å or more, to under 3.6 Å, are 2 Ga–Se from 4.19 to 2.76 Å and 1 Se–Se from 3.76 to 3.22 Å. One further Se atom moves by 0.7 Å.", "It has no moment in this cell, where both spins share an odd number of electrons equally, though a lone vacancy would have at least one unpaired. The crystal's gap in r²SCAN+rVV10 is 1.43 eV, and the vacancy leaves 1.0 holes in the valence band or near it. Further empty levels lie down to about 0.3 eV under the conduction band. Electrons or holes crowd the band of so small a cell, and an estimate of that, 0.23 eV, has been taken off the energy. Even so, the vacancy's energy can lie 0.5 eV from a lone one's.", "A learned potential (PET-OMat) gave DFT its first guesses, and found no other low minimum by pushing the atoms around this vacancy. Two further starting structures for DFT had a new bond between two of the vacancy's anions. One of those gave the lowest form, though those anions moved apart again. Also relaxed: Ga2 from its first guess, 0.02 eV higher (its largest move is Ga's 1.21 Å and its shortest new contact is Ga–Se at 2.78 Å); Ga1, 0.02 eV higher (its largest move is Ga's 1.22 Å and its shortest new contact is Ga–Se at 2.77 Å)."]}, "run_times": {"this_property": ["The learned potential PET-OMat, relaxations of a supercell with a vacancy (63 atoms, 2 defect positions): 61 s on 16 vCPUs (AMD EPYC).", "r²SCAN+rVV10 relaxation in a fixed cell, 7 runs (4 k-points): from 23 s (63 atoms, 4 steps) to 59 s (63 atoms, 9 steps) on 16 vCPUs (AMD EPYC), summing to 5.2 min.", "r²SCAN+rVV10 single point, 15 runs (63 atoms): from 27 s (4 k-points, spin-polarised) to 1.7 min (3×3×3 k-mesh) on 16 vCPUs (AMD EPYC), summing to 11 min.", "r²SCAN+rVV10 single point, 4 runs: from 3 s (4 atoms, 64 k-points) to 43 s (63 atoms, 4 k-points) on 4 vCPUs, summing to 96 s.", "Together these used 4.7 vCPU-hours.", "Its runs, timed or not, include those on the perfect crystal, but not any shared ones behind its element's energy."]}}